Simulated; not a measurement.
{"series": "Binding of L, with a charge of −1, to give Cr(III) with 2 × L, at a net charge of +1", "what_changes": "the ligand L", "about": "These values are gathered from the members' own records, and the series may have further members that aren't given here. A pair of members is compared in the methods that have both. The methods disagree on it if two put it in opposite orders, each by more than any stated margin, and it's otherwise too close to tell if one is within that margin. Signs are counted likewise. A percentage is null where the mean size is within the margin. Agreement between methods doesn't show that they're right.", "quantities": [{"quantity": "log₁₀ K of binding, with 12 outer waters", "methods_and_checks": ["Single points in def2-TZVPD and SMD water, with any CCSD(T) in a local approximation (DLPNO) and near its basis limit, on B3LYP-D4's structures and vibrations of the lowest forms that a learned potential proposed, at 25 °C. Any CCSD(T) has ωB97M-V's outer waters. All methods share their arrangements, which scatter by about 6 kJ/mol a solute, so small differences between members may be chance. Against 553 binding constants that were measured, or follow from measured constants, ωB97M-V's values with 12 outer waters were 2.5 powers of ten off on average (50% of their mean size), with a mean error of +1.8. The other methods' average misses were: PBE0-D3(BJ) 3.3, r²SCAN-D4 2.9, CCSD(T) 2.5 (on 131). Between like-charged cases that differ only in the ion or the ligand, the 2741 changes were off by 67% of their measured mean size, and 92% of the 1754 of a power of ten or more had the right sign. Within one oxidation state, the 2708 changes were off by 67% of their measured mean size, and 92% of the 1736 of a power of ten or more had the right sign. The check of ωB97M-V, whose marks were 2 powers of ten, 50% and 85%, was missed."], "members": [{"member": "5-aminotetrazolate, as CH₂N₅⁻", "note": "[Cr(CH₃N₅)(OH)(H₂O)₄]²⁺ + CH₂N₅⁻ ⇌ [Cr(CH₃N₅)₂(OH)₂(H₂O)₂]⁺ + H₂O.", "ωB97M-V": 5.2, "PBE0-D3(BJ)": 4.6, "r²SCAN-D4": 6.2}, {"member": "acetate, as C₂H₃O₂⁻", "note": "[Cr(C₂H₃O₂)(H₂O)₅]²⁺ + C₂H₃O₂⁻ ⇌ [Cr(C₂H₃O₂)₂(H₂O)₄]⁺ + H₂O.", "ωB97M-V": 3.5, "PBE0-D3(BJ)": 4.4, "r²SCAN-D4": 3.4}, {"member": "chloride, as Cl⁻", "note": "[CrCl(H₂O)₅]²⁺ + Cl⁻ ⇌ [CrCl₂(H₂O)₄]⁺ + H₂O.", "ωB97M-V": -0.7, "PBE0-D3(BJ)": -0.9, "r²SCAN-D4": -1.3}, {"member": "fluoride, as F⁻", "note": "[CrF(H₂O)₅]²⁺ + F⁻ ⇌ [CrF₂(H₂O)₄]⁺ + H₂O.", "ωB97M-V": 3.1, "PBE0-D3(BJ)": 3.0, "r²SCAN-D4": 2.9}, {"member": "glycinate, as C₂H₄NO₂⁻", "note": "[Cr(C₂H₄NO₂)(H₂O)₄]²⁺ + C₂H₄NO₂⁻ ⇌ [Cr(C₂H₄NO₂)₂(H₂O)₂]⁺ + 2 H₂O.", "ωB97M-V": 8.5, "PBE0-D3(BJ)": 9.7, "r²SCAN-D4": 8.2}, {"member": "nitrate, as NO₃⁻", "note": "[Cr(NO₃)(H₂O)₅]²⁺ + NO₃⁻ ⇌ [Cr(NO₃)₂(H₂O)₄]⁺ + H₂O.", "ωB97M-V": 1.6, "PBE0-D3(BJ)": 2.8, "r²SCAN-D4": 3.2}, {"member": "peroxide, as HO₂⁻", "note": "[Cr(HO₂)(H₂O)₅]²⁺ + HO₂⁻ ⇌ [Cr(HO₂)₂(H₂O)₄]⁺ + H₂O.", "ωB97M-V": 6.7, "PBE0-D3(BJ)": 6.0, "r²SCAN-D4": 6.4}, {"member": "phosphate, as H₂PO₄⁻", "note": "[Cr(H₂PO₄)(H₂O)₅]²⁺ + H₂PO₄⁻ ⇌ [Cr(H₂PO₄)₂(H₂O)₄]⁺ + H₂O.", "ωB97M-V": 2.1, "PBE0-D3(BJ)": 2.5, "r²SCAN-D4": 1.5}, {"member": "silicate, as H₃SiO₄⁻", "note": "[Cr(H₃SiO₄)(H₂O)₅]²⁺ + H₃SiO₄⁻ ⇌ [Cr(H₃SiO₄)₂(H₂O)₄]⁺ + H₂O.", "ωB97M-V": 6.4, "PBE0-D3(BJ)": 5.7, "r²SCAN-D4": 5.1}], "agreement": {"margin": 0.5, "all methods": {"on_each_member's_sign": {"agree": 9, "disagree": 0}, "on_each_pair's_order": {"agree": 27, "disagree": 1, "too_close_to_tell": 8}}, "PBE0-D3(BJ) against ωB97M-V": {"on_each_member's_sign": {"agree": 9, "disagree": 0}, "on_each_pair's_order": {"agree": 30, "disagree": 0, "too_close_to_tell": 6}, "mean_difference": 0.156, "mean_absolute_difference_as_percent_of_the_mean_size": 15.9, "mean_absolute_difference_in_changes_between_members_as_percent_of_their_mean_size": 26.9}, "r²SCAN-D4 against ωB97M-V": {"on_each_member's_sign": {"agree": 9, "disagree": 0}, "on_each_pair's_order": {"agree": 29, "disagree": 1, "too_close_to_tell": 6}, "mean_difference": -0.0889, "mean_absolute_difference_as_percent_of_the_mean_size": 15.9, "mean_absolute_difference_in_changes_between_members_as_percent_of_their_mean_size": 27.9}}}, {"quantity": "log₁₀ K of binding, with no outer waters", "methods_and_checks": ["Single points in def2-TZVPD and SMD water, with any CCSD(T) in a local approximation (DLPNO) and near its basis limit, on B3LYP-D4's structures and vibrations of the lowest forms that a learned potential proposed, at 25 °C. Each species' form was chosen by ωB97M-V, allowing for outer waters, and so needn't be its lowest without them, or in another method. Against 553 binding constants that were measured, or follow from measured constants, ωB97M-V's values with no outer waters were 9.3 powers of ten off on average (185% of their mean size), with a mean error of +9.3. The other methods' average misses were: PBE0-D3(BJ) 10.0, r²SCAN-D4 10.1, LC-ωPBE-D3(BJ) 10.4, CCSD(T) 9.1 (on 188). Between like-charged cases that differ only in the ion or the ligand, the 2741 changes were off by 121% of their measured mean size, and 93% of the 1754 of a power of ten or more had the right sign. Within one oxidation state, the 2708 changes were off by 120% of their measured mean size, and 93% of the 1736 of a power of ten or more had the right sign. The check of ωB97M-V, whose marks were 2 powers of ten, 50% and 85%, was missed."], "members": [{"member": "5-aminotetrazolate, as CH₂N₅⁻", "note": "[Cr(CH₃N₅)(OH)(H₂O)₄]²⁺ + CH₂N₅⁻ ⇌ [Cr(CH₃N₅)₂(OH)₂(H₂O)₂]⁺ + H₂O.", "ωB97M-V": 9.0, "PBE0-D3(BJ)": 10.7, "r²SCAN-D4": 10.9, "LC-ωPBE-D3(BJ)": 11.1}, {"member": "acetate, as C₂H₃O₂⁻", "note": "[Cr(C₂H₃O₂)(H₂O)₅]²⁺ + C₂H₃O₂⁻ ⇌ [Cr(C₂H₃O₂)₂(H₂O)₄]⁺ + H₂O.", "ωB97M-V": 11.8, "PBE0-D3(BJ)": 12.5, "r²SCAN-D4": 13.1, "LC-ωPBE-D3(BJ)": 11.9}, {"member": "chloride, as Cl⁻", "note": "[CrCl(H₂O)₅]²⁺ + Cl⁻ ⇌ [CrCl₂(H₂O)₄]⁺ + H₂O.", "ωB97M-V": 10.1, "PBE0-D3(BJ)": 11.0, "r²SCAN-D4": 11.2, "LC-ωPBE-D3(BJ)": 10.8}, {"member": "fluoride, as F⁻", "note": "[CrF(H₂O)₅]²⁺ + F⁻ ⇌ [CrF₂(H₂O)₄]⁺ + H₂O.", "ωB97M-V": 21.1, "PBE0-D3(BJ)": 21.0, "r²SCAN-D4": 22.3, "LC-ωPBE-D3(BJ)": 20.1}, {"member": "glycinate, as C₂H₄NO₂⁻", "note": "[Cr(C₂H₄NO₂)(H₂O)₄]²⁺ + C₂H₄NO₂⁻ ⇌ [Cr(C₂H₄NO₂)₂(H₂O)₂]⁺ + 2 H₂O.", "ωB97M-V": 19.3, "PBE0-D3(BJ)": 20.2, "r²SCAN-D4": 19.7, "LC-ωPBE-D3(BJ)": 20.9}, {"member": "nitrate, as NO₃⁻", "note": "[Cr(NO₃)(H₂O)₅]²⁺ + NO₃⁻ ⇌ [Cr(NO₃)₂(H₂O)₄]⁺ + H₂O.", "ωB97M-V": 3.3, "PBE0-D3(BJ)": 3.6, "r²SCAN-D4": 4.9, "LC-ωPBE-D3(BJ)": 2.8}, {"member": "peroxide, as HO₂⁻", "note": "[Cr(HO₂)(H₂O)₅]²⁺ + HO₂⁻ ⇌ [Cr(HO₂)₂(H₂O)₄]⁺ + H₂O.", "ωB97M-V": 18.5, "PBE0-D3(BJ)": 19.1, "r²SCAN-D4": 20.7, "LC-ωPBE-D3(BJ)": 18.3}, {"member": "phosphate, as H₂PO₄⁻", "note": "[Cr(H₂PO₄)(H₂O)₅]²⁺ + H₂PO₄⁻ ⇌ [Cr(H₂PO₄)₂(H₂O)₄]⁺ + H₂O.", "ωB97M-V": 12.2, "PBE0-D3(BJ)": 11.7, "r²SCAN-D4": 12.9, "LC-ωPBE-D3(BJ)": 11.8}, {"member": "silicate, as H₃SiO₄⁻", "note": "[Cr(H₃SiO₄)(H₂O)₅]²⁺ + H₃SiO₄⁻ ⇌ [Cr(H₃SiO₄)₂(H₂O)₄]⁺ + H₂O.", "ωB97M-V": 18.1, "PBE0-D3(BJ)": 18.9, "r²SCAN-D4": 18.9, "LC-ωPBE-D3(BJ)": 18.7}], "agreement": {"margin": 0.5, "all methods": {"on_each_member's_sign": {"agree": 9, "disagree": 0}, "on_each_pair's_order": {"agree": 31, "disagree": 2, "too_close_to_tell": 3}}, "PBE0-D3(BJ) against ωB97M-V": {"on_each_member's_sign": {"agree": 9, "disagree": 0}, "on_each_pair's_order": {"agree": 33, "disagree": 0, "too_close_to_tell": 3}, "mean_difference": 0.589, "mean_absolute_difference_as_percent_of_the_mean_size": 5.3, "mean_absolute_difference_in_changes_between_members_as_percent_of_their_mean_size": 10.5}, "r²SCAN-D4 against ωB97M-V": {"on_each_member's_sign": {"agree": 9, "disagree": 0}, "on_each_pair's_order": {"agree": 32, "disagree": 1, "too_close_to_tell": 3}, "mean_difference": 1.24, "mean_absolute_difference_as_percent_of_the_mean_size": 9.1, "mean_absolute_difference_in_changes_between_members_as_percent_of_their_mean_size": 10.1}, "LC-ωPBE-D3(BJ) against ωB97M-V": {"on_each_member's_sign": {"agree": 9, "disagree": 0}, "on_each_pair's_order": {"agree": 32, "disagree": 1, "too_close_to_tell": 3}, "mean_difference": 0.333, "mean_absolute_difference_as_percent_of_the_mean_size": 5.8, "mean_absolute_difference_in_changes_between_members_as_percent_of_their_mean_size": 17.3}}}, {"quantity": "the product's shortest bond from the centre to that ligand, in Å", "methods_and_checks": ["B3LYP-D4 in C-PCM water, with no outer waters. Each species' form was chosen by ωB97M-V, allowing for outer waters, and so needn't be its lowest without them, or in another method."], "members": [{"member": "5-aminotetrazolate, as CH₂N₅⁻", "note": "In [Cr(CH₃N₅)₂(OH)₂(H₂O)₂]⁺.", "B3LYP-D4": 2.055}, {"member": "acetate, as C₂H₃O₂⁻", "note": "In [Cr(C₂H₃O₂)₂(H₂O)₄]⁺.", "B3LYP-D4": 1.951}, {"member": "chloride, as Cl⁻", "note": "In [CrCl₂(H₂O)₄]⁺.", "B3LYP-D4": 2.305}, {"member": "fluoride, as F⁻", "note": "In [CrF₂(H₂O)₄]⁺.", "B3LYP-D4": 1.858}, {"member": "glycinate, as C₂H₄NO₂⁻", "note": "In [Cr(C₂H₄NO₂)₂(H₂O)₂]⁺.", "B3LYP-D4": 1.935}, {"member": "nitrate, as NO₃⁻", "note": "In [Cr(NO₃)₂(H₂O)₄]⁺.", "B3LYP-D4": 1.975}, {"member": "peroxide, as HO₂⁻", "note": "In [Cr(HO₂)₂(H₂O)₄]⁺.", "B3LYP-D4": 1.904}, {"member": "phosphate, as H₂PO₄⁻", "note": "In [Cr(H₂PO₄)₂(H₂O)₄]⁺.", "B3LYP-D4": 1.934}, {"member": "silicate, as H₃SiO₄⁻", "note": "In [Cr(H₃SiO₄)₂(H₂O)₄]⁺.", "B3LYP-D4": 1.891}]}]}